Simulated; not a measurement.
{"formula": "Rh4Pt5Zn", "space_group": "P4/mmm", "property": "Bader charges", "method": {"name": "r²SCAN, with Bader's analysis of the density", "program": "our DFT code", "known_error": "In our tests on over 100 crystals, our DFT code's and VASP's mean charges of an element differed by 0.01 e in the median, and by about 0.3 e at most, in perchlorates, where our DFT code's match a calculation with all the electrons."}, "notes": ["Sites are numbered by element in the order of the structure's list, and are given only where an element's atoms differ by 0.05 e or more.", "A Bader charge is not an oxidation state: in a salt it's usually smaller, and in an alloy it also counts how the atoms share the space.", "Our own script averages the atoms' charges, and gives any maximum of the density on a bond between two like atoms of a non-metal or metalloid to those atoms.", "Electrons between the atoms, as in an electride, count as an atom's unless the density has a maximum there.", "The values leave out spin–orbit coupling.", "The remaining notes are on the crystal's structure and ground state.", "The magnetic orders were compared without spin–orbit coupling, which is strong on Rh, and can change which is lowest.", "r²SCAN can give a metal moments that are too large, or that the real one lacks, and can choose the wrong order."], "values": {"mean_charges_e": {"Rh": 0.2, "Pt": -0.29, "Zn": 0.65}, "charges_of_unlike_sites_e": {"Pt1": -0.2, "Pt2": -0.19, "Pt3": -0.43}, "mean_basin_volumes_Å3": {"Rh": 13.6, "Pt": 16.1, "Zn": 10.1}}, "structure": {"cell": {"a": 2.747, "c": 19.186}, "sites": [["Rh", "2g", 0, 0, 0.1008], ["Rh", "2g", 0, 0, 0.3012], ["Pt", "1c", 0.5, 0.5, 0], ["Pt", "2h", 0.5, 0.5, 0.2011], ["Pt", "2h", 0.5, 0.5, 0.4038], ["Zn", "1b", 0, 0, 0.5]], "relaxed_in": "r²SCAN", "starting_structure": "a calculated one from the Alexandria database"}, "ground_state": {"method": "r²SCAN", "program": "our DFT code", "energy_above_hull_meV_per_atom": 32, "magnetic_order": "antiferromagnetic"}, "run_times": {"this_property": ["Our DFT code, r²SCAN single point with Bader charges (10 atoms, 676 k-points, spin-polarised): 94 s on 16 vCPUs (Intel Xeon)."]}}